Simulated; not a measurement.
{"formula": "La13Al2", "space_group": "P-1", "property": "Bader charges", "method": {"name": "r²SCAN, with Bader's analysis of the density", "program": "our DFT code", "known_error": "In our tests on over 100 crystals, our DFT code's and VASP's mean charges of an element differed by 0.01 e in the median, and by about 0.3 e at most, in perchlorates, where our DFT code's match a calculation with all the electrons."}, "notes": ["Sites are numbered by element in the order of the structure's list, and are given only where an element's atoms differ by 0.05 e or more.", "A Bader charge is not an oxidation state: in a salt it's usually smaller, and in an alloy it also counts how the atoms share the space.", "Our own script averages the atoms' charges, and gives any maximum of the density on a bond between two like atoms of a non-metal or metalloid to those atoms.", "Electrons between the atoms, as in an electride, count as an atom's unless the density has a maximum there."], "caution": "The crystal's structure or ground state is in some doubt; see the notes after the results.", "structure": {"cell": {"a": 6.632, "b": 8.937, "c": 9.793, "alpha": 63.37, "beta": 88.27, "gamma": 85.91}, "sites": [["La", "1a", 0, 0, 0], ["La", "2i", 0.1525, 0.2088, 0.2623], ["La", "2i", 0.1936, 0.4071, 0.8226], ["La", "2i", 0.2684, 0.5045, 0.4106], ["La", "2i", 0.2956, 0.6415, 1.0021], ["La", "2i", 0.3149, 0.8438, 0.5884], ["La", "2i", 0.4912, 0.0895, 0.787], ["Al", "2i", 0.0384, 0.1644, 0.6269]], "relaxed_in": "r²SCAN", "starting_structure": "a calculated one from the Alexandria database"}, "values": {"mean_charges_e": {"La": 0.25, "Al": -1.63}, "charges_of_unlike_sites_e": {"La1": 0.25, "La2": 0.42, "La3": 0.07, "La4": 0.39, "La5": -0.06, "La6": 0.36, "La7": 0.33}, "mean_basin_volumes_Å3": {"La": 34.3, "Al": 36.1}}, "ground_state": {"method": "r²SCAN", "program": "our DFT code", "energy_above_hull_meV_per_atom": 39, "magnetic_order": "ferromagnetic", "kind_of_order_is_decided_in_this_method": false}, "notes_on_the_results": {"notes": ["The remaining notes are on the crystal's structure and ground state.", "The magnetic order is undecided, since the lowest states are too close to rank with confidence. DFT often gives a metal weak moments that the real one lacks, so this one's may not be real."]}, "run_times": {"this_property": ["Our DFT code, r²SCAN single point with Bader charges (15 atoms, 180 k-points, spin-polarised): 19 min on 16 vCPUs (AMD EPYC).", "Our DFT code, r²SCAN single point with Bader charges (15 atoms, 180 k-points, spin-polarised): 22 min on 32 vCPUs (AMD EPYC).", "Our DFT code, r²SCAN single point with Bader charges, with its SCF unconverged (15 atoms, 180 k-points, spin-polarised): 19 min on 16 vCPUs (AMD EPYC).", "Together these used 22 vCPU-hours."]}}